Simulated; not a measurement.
{"formula": "Y3CuGeSe7", "space_group": "P6_3", "property": "piezoelectric response", "method": {"name": "r²SCAN, from the Berry phases and stresses of strained cells, the Born charges and the vibrations at Γ, at 0 K", "program": "dft", "known_error": "In our tests of r²SCAN on three crystals like wurtzite, d₃₃ was 2 to 20% from the measured one, and a soft crystal's coefficients, or those whose electrons' and atoms' parts largely cancel, can be much further off."}, "notes": ["The coefficients are the independent ones of one domain, in Voigt's notation, with x along a and y in the plane of a and b. e is for a held strain, and d for a free crystal. Both change sign in the inverted crystal.", "The remaining notes are on the crystal's structure and ground state.", "r²SCAN puts Cu's and Ag's filled d levels too high, so such a compound's gap is typically 0.6 to 1.1 eV too narrow, and can close."], "values": {"largest_longitudinal_e_C_per_m2": 1.52, "largest_longitudinal_d_pC_per_N": 64.1, "largest_shear_d_pC_per_N": 68.0, "size_of_hydrostatic_d_pC_per_N": 20.3, "largest_longitudinal_g_mV_m_per_N": 246, "largest_thickness_coupling_k2_percent": 22.1, "largest_shear_thickness_coupling_k2_percent": 25.2, "largest_clamped_film_e31f_C_per_m2": 1.57, "largest_harvesting_figure_GPa": 12.6, "e_C_per_m2": {"e14": -0.08, "e15": -0.29, "e31": -0.3, "e33": 1.52}, "d_pC_per_N": {"d14": -2.4, "d15": -9.2, "d31": -21.9, "d33": 64.1}, "elastic_constants_GPa": {"C11": 108, "C12": 37.6, "C13": 45.0, "C33": 54.5, "C44": 31.7}}, "structure": {"cell": {"a": 10.267, "c": 6.18}, "sites": [["Y", "6c", 0.1406, 0.3573, 0], ["Cu", "2a", 0, 0, 0.4282], ["Ge", "2b", "1/3", "2/3", 0.5832], ["Se", "2b", "1/3", "2/3", 0.2038], ["Se", "6c", 0.0938, 0.5724, 0.7456], ["Se", "6c", 0.1064, 0.2615, 0.4491]], "relaxed_in": "r²SCAN", "starting_structure": "a calculated one from the Materials Project"}, "ground_state": {"method": "r²SCAN", "program": "dft", "energy_above_hull_meV_per_atom": 9, "magnetic_order": "none"}, "notes_on_the_results": {"notes": ["The longitudinal e is largest in size along c, at +1.52 C/m². Of that, +0.08 comes from the electrons with the atoms held, and +1.44 from the atoms' shifts.", "A plate's most nearly longitudinal thickness vibration has a coupling k² of up to 22.1%, with the plate's normal along c. Along it, the static permittivity with the cell held is 16.9, and the stiffness against stretching is 54 GPa. A shear thickness vibration's k² is up to 25.2%, with the normal along any direction 32° from c. Its motion is along (x, y, z) = (0.72, −0.02, −0.69) if the normal lies between x and z, with an e of 0.90 C/m² in size and a stiffness at zero field of 16.3 GPa. The static permittivity along that normal is 16.7.", "In a film that its substrate holds in the plane, the transverse coefficient e₃₁,f, which is the charge on its faces for a stretch in the plane, is up to 1.57 C/m² in size, with the film's normal along any direction 14° from c. With that normal, e₃₁,f is −1.57 C/m² for a stretch along (x, y, z) = (−0.02, 1.00, 0.00) if the normal lies between x and z, against −1.30 for one across that. Of the −1.57, −0.07 comes from the electrons with the atoms held, and −1.50 from the atoms' shifts. The harvesting figure e₃₁,f²/ε is up to 12.6 GPa, with the normal along c, where e₃₁,f is 1.56 C/m² in size and the film's relative permittivity is 21.7.", "In size, the largest longitudinal d is 64.1 pC/N, along c. The largest voltage coefficient g of a plate with electrodes on its faces, which is d over the free crystal's permittivity, both along its normal, is 246 mV m/N, along c. The largest shear coefficient of any cut is 68.0 pC/N in size, with the field along any direction 34° from c, and the shear in a plane that contains the field. The hydrostatic coefficient, which is the polarisation that an equal pressure on all sides gives, is 20.3 pC/N in size. For a field along the polar axis, in whichever sense gives the larger result, the least of the three principal strain coefficients is −21.9 pC/N."]}, "run_times": {"this_property": ["r²SCAN DFPT Γ-point phonons, permittivity and Born charges with their ground state (24 atoms, 45 k-points, further k-points of its own for the field's response): 3.3 min on 16 vCPUs (AMD EPYC).", "r²SCAN single point with Berry-phase polarisation, 5 runs (24 atoms, 96 k-points): 13 to 53 s each on 16 vCPUs (AMD EPYC), summing to 2.4 min.", "Together these used 92 vCPU-minutes."]}}